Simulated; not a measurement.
{"formula": "CsK2Fe3(P2O7)2Cl", "space_group": "P-1", "property": "dielectric response", "method": {"name": "r²SCAN+U (U = 2.5 eV on Fe) finite displacements for the vibrations and the Born charges, by forces and Berry phases, and HSE06 perturbation theory for the electronic permittivity, at 0 K, in its magnetic order", "program": "dft", "known_error": "In our tests of this method on magnetic insulators in which HSE06 gave a value, most of them with a U, the electronic permittivity was typically 5% from the measured one (12 crystals, whose mean errors reached 10%), and the static one typically 7% (15, many measured at room temperature, whose mean errors reached 21%)."}, "notes": ["Perturbation theory here doesn't take r²SCAN with spin, so the electronic permittivity is HSE06's, on the same structure.", "The indices and the reflectance, at normal incidence, hold well below the gap and above the vibrations, and the polarisability is by Clausius and Mossotti's relation. A single permittivity is a mean over directions, and the single index and the reflectance follow from the mean electronic permittivity. The principal indices are listed lowest first, and the birefringence is their spread.", "Tensors have x along a and y in the plane of a and b, and a Born tensor is that of the atom at its site's listed position, with a row for each direction of the field. An element's sites are numbered in the structure's order.", "The listed frequencies are harmonic, at Γ and transverse, with each degenerate set given once. Stability away from Γ wasn't calculated.", "The remaining notes are on the crystal's structure and ground state.", "In our tests on oxides, the gap in r²SCAN with a U missed measured ones by 0.5 eV on average, and was about as often too wide as too narrow.", "r²SCAN+U can choose the wrong magnetic order, or give one to a crystal that really has none."], "values": {"static_permittivity": 8.43, "electronic_permittivity": 2.63, "ionic_permittivity": 5.8, "refractive_index": 1.62, "principal_refractive_indices": [1.601, 1.615, 1.652], "birefringence": 0.052, "reflectance_below_the_gap": 0.056, "electronic_polarisability_Å3_per_formula_unit": 31.5, "static_permittivity_tensor": [[10.7, -0.1, -0.4], [-0.1, 8.92, 0.03], [-0.4, 0.03, 5.73]], "electronic_permittivity_tensor": [[2.73, -0.01, -0.02], [-0.01, 2.58, 0.02], [-0.02, 0.02, 2.6]], "born_charges_e": [{"site": "Cs", "mean": 1.35, "tensor": [[1.48, 0.01, -0.03], [0.01, 1.25, 0.1], [0.01, 0.15, 1.31]]}, {"site": "K", "mean": 1.21, "tensor": [[1.13, 0.03, 0], [0.02, 1.3, -0.05], [0, -0.06, 1.21]]}, {"site": "Fe1", "mean": 2.59, "tensor": [[2.38, 0, 0], [0.09, 2.62, 0.41], [0, -0.1, 2.77]]}, {"site": "Fe2", "mean": 2.26, "tensor": [[2.81, -0.21, 0.15], [-0.02, 2.1, 0.09], [0.14, 0.16, 1.87]]}, {"site": "P1", "mean": 3.47, "tensor": [[3.67, 0.06, -0.01], [-0.08, 3.66, 0.31], [-0.16, 0.58, 3.07]]}, {"site": "P2", "mean": 3.42, "tensor": [[3.5, 0.02, -0.09], [-0.29, 3.27, -0.3], [-0.16, -0.27, 3.5]]}, {"site": "O1", "mean": -1.7, "tensor": [[-2.37, 0.43, 0.5], [0.27, -1.44, -0.14], [0.56, -0.24, -1.29]]}, {"site": "O2", "mean": -1.7, "tensor": [[-1.81, -0.1, 0.59], [0.01, -1.17, -0.2], [0.54, -0.15, -2.13]]}, {"site": "O3", "mean": -1.66, "tensor": [[-2.31, 0.25, -0.5], [0.2, -1.29, 0.17], [-0.42, 0.12, -1.37]]}, {"site": "O4", "mean": -1.73, "tensor": [[-1.15, -0.16, -0.03], [-0.06, -2.71, 0.27], [0, 0.11, -1.32]]}, {"site": "O5", "mean": -1.61, "tensor": [[-1.16, 0.07, -0.11], [0.13, -1.78, 0.78], [-0.14, 0.69, -1.88]]}, {"site": "O6", "mean": -1.71, "tensor": [[-1.21, 0.04, 0.03], [0.04, -2.04, -1.04], [0.03, -0.84, -1.89]]}, {"site": "O7", "mean": -1.63, "tensor": [[-2.2, -0.4, -0.52], [-0.27, -1.37, -0.12], [-0.4, -0.12, -1.33]]}, {"site": "Cl", "mean": -1.16, "tensor": [[-1.64, -0.05, 0.01], [-0.01, -0.92, -0.06], [0, 0, -0.93]]}], "infrared_active_frequencies_cm-1": [26, 53, 66, 70, 80, 89, 90, 116, 122, 141, 147, 150, 166, 183, 188, 200, 210, 225, 244, 286, 304, 329, 340, 393, 447, 480, 508, 526, 547, 580, 621, 741, 876, 980, 1024, 1052, 1077, 1161, 1197], "permittivity_that_each_adds": [0.99, 0.28, 0.3, 0.09, 0.18, 0.2, 0.81, 0.04, 0.27, 0.14, 0.2, 0.05, 0.11, 0.2, 0.21, 0.33, 0.1, 0.06, 0.22, 0.2, 0.11, 0.02, 0.01, 0.02, 0.01, 0.02, 0.0, 0.01, 0.13, 0.07, 0.0, 0.03, 0.09, 0.02, 0.06, 0.02, 0.08, 0.06, 0.06], "other_optical_frequencies_cm-1": [70, 76, 96, 101, 118, 126, 142, 151, 167, 179, 199, 202, 222, 280, 291, 322, 336, 389, 445, 480, 507, 520, 551, 582, 622, 757, 874, 988, 1039, 1051, 1086, 1148, 1254], "highest_polar_longitudinal_frequency_cm-1": 1249}, "structure": {"cell": {"a": 5.331, "b": 7.61, "c": 9.647, "alpha": 79.94, "beta": 76.11, "gamma": 89.6}, "sites": [["Cs", "1a", 0, 0, 0], ["K", "2i", 0.1472, 0.5907, 0.6699], ["Fe", "1e", 0.5, 0.5, 0], ["Fe", "2i", 0.1714, 0.1093, 0.588], ["P", "2i", 0.3671, 0.7107, 0.2988], ["P", "2i", 0.4152, 0.0936, 0.2513], ["O", "2i", 0.0844, 0.6986, 0.3836], ["O", "2i", 0.1713, 0.0866, 0.3763], ["O", "2i", 0.3397, 0.9089, 0.6925], ["O", "2i", 0.4067, 0.9054, 0.1931], ["O", "2i", 0.4192, 0.2315, 0.1203], ["O", "2i", 0.425, 0.5752, 0.2], ["O", "2i", 0.4513, 0.2916, 0.6017], ["Cl", "1c", 0, 0.5, 0]], "relaxed_in": "r²SCAN+U (U = 2.5 eV on Fe)", "starting_structure": "a measured one from the Crystallography Open Database"}, "ground_state": {"method": "r²SCAN+U", "program": "dft", "energy_above_hull_meV_per_atom": 0, "magnetic_order": "antiferromagnetic"}, "notes_on_the_results": {"notes": ["Of the 5.80 that the ions add to the mean permittivity, 0.99 comes from the vibration at 26 cm⁻¹ (kinetic energy 82% Cs) and 0.81 from that at 90 cm⁻¹ (61% Fe and 17% Cl). The polar vibrations' mean frequency, weighted by what each adds and taken over inverse squares, is 56 cm⁻¹.", "The lowest optical vibration's kinetic energy is 82% Cs, and the highest one's 57% O and 43% P.", "The structure's symmetry forbids piezoelectricity.", "For comparison, the crystal was relaxed again and calculated wholly in PBEsol, with a U of 3.5 eV on Fe. Its volume there is 0.6% smaller. Its gap on the k-mesh is then 3.08 eV. That gives a mean electronic permittivity of 2.90 and no firm static one, with the lowest vibration at 13 cm⁻¹. That relaxation, and any run in PBEsol with phonons or Berry phases, count in this record's times, but not in its values."]}, "run_times": {"this_property": ["r²SCAN+U finite-difference Γ-point phonons with their ground state (50 atoms, 12 k-points, spin-polarised): 3.0 h on 16 vCPUs (Intel Xeon).", "r²SCAN+U single point with Berry-phase polarisation, 76 runs (50 atoms, 3×3×3 k-mesh, spin-polarised): 30 s to 3.0 min each on 16 vCPUs, summing to 2.4 h.", "HSE06 single point (50 atoms, 6 k-points, spin-polarised): 41 min on 16 vCPUs (Intel Xeon).", "HSE06 DFPT permittivity and Born charges with their ground state (50 atoms, 6 k-points, further k-points of its own for the field's response, spin-polarised): 20 min on 32 vCPUs (Intel Xeon).", "PBEsol+U single point, 3 runs (50 atoms, spin-polarised): from 12 s (12 k-points) to 1.8 min (60 k-points) on 16 vCPUs (Intel Xeon), summing to 2.5 min.", "PBEsol+U search for the lowest filling of the orbitals (50 atoms, 6 k-points, spin-polarised, light settings): 67 s on 16 vCPUs (Intel Xeon).", "PBEsol+U relaxation (50 atoms, 12 k-points, spin-polarised, 8 steps): 66 s on 16 vCPUs (Intel Xeon).", "PBEsol+U single point with band energies, 2 runs (50 atoms, 60 k-points, spin-polarised): 43 s (bands at 32 k-points) and 4.0 min (bands at 66 k-points) on 16 vCPUs.", "PBEsol+U DFPT Γ-point phonons, permittivity and Born charges with their ground state (50 atoms, 12 k-points, 16-point k-mesh for the field's response in a reduced basis, spin-polarised): 7.1 h on 16 vCPUs (Intel Xeon).", "Together these used 224 vCPU-hours."]}}